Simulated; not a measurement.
{"title": "First ligand exchange, on α-cristobalite SiO₂(101) with 4.9 single silanols per nm²: SiMe(OMe)₃ binds at O–H and loses OMe as MeOH", "sort": "first ligand exchange", "process": "Steps of this sort occur in a precursor's half-cycle of atomic layer deposition. These molecules and this surface are one of many combinations that were calculated for comparison, and need not be a working process.", "equation": "O–H* + SiMe(OMe)₃ → O–SiMe(OMe)₂* + MeOH", "notation": "A star marks what is bound to the surface. Me is methyl and OMe is methoxo.", "surface": "α-cristobalite SiO₂(101) with 4.9 single silanols per nm²", "molecules": ["SiMe(OMe)₃, trimethoxy(methyl)silane", "MeOH, methanol"], "series": [{"series": "on several surfaces: SiMe(OMe)₃ binds at X–H and loses OMe as MeOH", "what_changes": "the surface", "here": "α-cristobalite SiO₂(101) with 4.9 single silanols per nm²"}, {"series": "on α-cristobalite SiO₂(101) with 4.9 single silanols per nm²: SiMeL₃ binds at O–H and loses L as HL", "what_changes": "the ligand L", "here": "OMe"}, {"series": "on α-cristobalite SiO₂(101) with 4.9 single silanols per nm²: a precursor of Si binds at O–H and loses OMe as MeOH", "what_changes": "the rest of the precursor", "here": "SiMe(OMe)₃"}, {"series": "on α-cristobalite SiO₂(101) with 4.9 single silanols per nm²: SiMe(OMe)₃ binds at O–H and loses L as HL", "what_changes": "which ligand L reacts", "here": "OMe"}, {"series": "on α-cristobalite SiO₂(101) with 4.9 single silanols per nm²: SiMe(OMe)₃ binds at O–H and loses OMe as MeOH, with or without a helper, whose own adsorption counts in energies from the gas", "what_changes": "the helping molecule", "here": "none"}], "method": {"slab": "The slab was cut from the bulk crystal, with two sheets of tetrahedra. Its lowest layers are held at the bulk's places, and their cut bonds are capped with H. Its top was annealed with the learned potential PET-MAD-S 1.6, and r²SCAN+rVV10 then chose among several forms. The cell has r²SCAN+rVV10's own lattice constants. For this record DFT relaxed all but the 40 held atoms of the slab's 112 (Si₃₂H₁₆O₆₄), in a periodic cell of 12.86 by 12.86 Å at 99° (1.63 nm²) that is 27.5 Å high.", "dft": "Plane-wave PAW DFT in our DFT code, with a cutoff of 540 eV (around which the plane waves fade out), the Γ point alone, Gaussian smearing of 0.01 eV and a dipole correction. Each gas is one molecule in a box, at the same cutoff. Structures were converged on r²SCAN+rVV10's own forces, to 0.03 eV/Å unless a doubt says otherwise, by our optimiser, in which a learned potential only chooses the next point. Each energy is then a single point with a search for lower electronic states, magnetic ones included. The values in HSE06-D3(BJ), rev-vdW-DF2, RPBE and ωB97M-V are such single points on r²SCAN+rVV10's structures, and not those methods' own minima or saddles. RPBE has no dispersion term, so can put a state that dispersion binds, as it does a large adsorbed molecule, far too high.", "search": "Paths were searched with the potential PET-MAD (PET-MAD-S 1.6, learned from r²SCAN without spin), with D3(BJ) added. From 8 choices of reacting atoms it relaxed 224 poses with the bonds half made, tried to climb from 32 of them to saddles, and drove the bonds from 20 other starts, and found 52 paths, repeats included. The choices were of these sorts: at an OH bonded to one Si, with that group's own hydrogen; at an OH bonded to one Si, whose proton is passed on by an OH bonded to one Si. A second learned potential made 192 further searches for saddles and relaxed 200 poses of the adsorbed gas. The path that is given began as the second potential's proposal. 10 of the lowest paths were then tried in DFT. The record gives one that runs downhill from the gas if there is one, and otherwise the lowest, preferring those without side reactions. Each saddle has a negative curvature in DFT, and was followed down on both sides. A lower path, or another reaction altogether, may exist. Any barrier between the gas and the path's start wasn't searched for in DFT.", "zero_point_terms": "They are harmonic, from the vibrations of 18 atoms at and around the reacting bonds, with all the others held. Each is for r²SCAN+rVV10's own states, and needn't suit a method whose value is between others. None is given for a value whose free molecule isn't wholly among those atoms.", "warnings": "The optimiser's points go through the program's interface for dynamics, which can warn of a trajectory's energy whenever the search jumps to an unrelated structure. A real change of electronic state at a given structure shows against its single point, and is then listed as a doubt."}, "known_errors": ["This sort of step missed our check against measurements. Against 4 measured apparent activation energies, of silanes with silica's OH and of water with Al–CH₃, with zero-point terms added, r²SCAN+rVV10 was off by 0.27 eV on average (31% of their mean size), and too low in 2. On the same structures the error was 0.26 eV (30%) in HSE06-D3(BJ), 0.28 eV (33%) in rev-vdW-DF2, 0.48 eV (56%) in RPBE. Of 5 differences over 0.3 eV between those cases, r²SCAN+rVV10 had the right sign in 3, and was off by 0.45 eV (55%) on average. One reference was measured in supercritical CO₂, and one is our slope through two measured rates. No barrier of a metal precursor, or on a nitride, was checked. As a rough test of energies, one molecule's ligand exchanges in r²SCAN+rVV10 released this share of a whole cycle's measured heat, which includes the film's condensation: 72% for Al₂O₃.", "In 97 random steps of this kind, searched with one potential, a second search with twice the tries found a path more than 0.1 eV lower, or one with no barrier, in 16, where barriers averaged 0.9 eV. Three slower ones hadn't ended, and neither search can find a mechanism that wasn't among its routes.", "On our structures, mostly of non-metals, VASP's single points repeated 133 of r²SCAN+rVV10's barriers to 0.008 eV on average (1% of their mean size), and 159 reaction energies to 0.012 eV (1%). A finer k-mesh moved such values by under 0.01 eV on average (under 1%), and by 0.17 eV at most.", "Energies are electronic ones, extrapolated to no smearing, with no zero-point, thermal or entropy terms and no spin–orbit coupling. They hold for this slab and coverage, and the slab's size wasn't varied for this case."], "doubts": ["Some of these results are doubtful; see the notes after them."], "reacting_bonds": {"site_and_mechanism": "at an OH bonded to one Si, whose proton is passed on by an OH bonded to one Si", "bonds_to_form": ["H101–O124", "Si113–O105", "H109–O97"], "bonds_to_break": ["O97–H101", "Si113–O124", "O105–H109"]}, "outcome": "One saddle was found on the path.", "values": [{"quantity": "barrier", "definition": "The energy of the saddle less that of the adsorbed complex. The path itself starts 0.94 eV above the latter, and no barrier between those two was calculated.", "eV": {"r²SCAN+rVV10": 1.13, "HSE06-D3(BJ)": 1.24, "rev-vdW-DF2": 1.11, "RPBE": 1.59, "ωB97M-V": 1.32}, "agreement": "The slab's 4 methods with dispersion span 0.21 eV, or 19% of r²SCAN+rVV10's value.", "zero_point_term_to_add_eV": {"r²SCAN+rVV10": -0.12}}, {"quantity": "saddle's energy from the gas", "definition": "The energy of the saddle less that of the reactants apart. It's negative where the saddle lies below the gas's level.", "eV": {"r²SCAN+rVV10": 0.05, "HSE06-D3(BJ)": 0.13, "rev-vdW-DF2": 0.14, "RPBE": 1.61, "ωB97M-V": 0.23}, "agreement": "The slab's 4 methods with dispersion agree on the sign, and span 0.18 eV. RPBE, without dispersion, has the same sign as r²SCAN+rVV10."}, {"quantity": "reverse barrier", "definition": "The energy of the saddle less that of the path's end.", "eV": {"r²SCAN+rVV10": 1.13, "HSE06-D3(BJ)": 1.29, "rev-vdW-DF2": 1.09, "RPBE": 1.76, "ωB97M-V": 1.31}, "agreement": "The slab's 4 methods with dispersion span 0.22 eV, or 19% of r²SCAN+rVV10's value.", "zero_point_term_to_add_eV": {"r²SCAN+rVV10": -0.14}}, {"quantity": "adsorption energy", "definition": "The energy of the adsorbed complex less that of the reactants apart. It's negative where the gas binds, before it reacts. Only places near the reacting sites were searched.", "eV": {"r²SCAN+rVV10": -1.08, "HSE06-D3(BJ)": -1.11, "rev-vdW-DF2": -0.97, "RPBE": 0.02, "ωB97M-V": -1.08}, "agreement": "The slab's 4 methods with dispersion agree on the sign, and span 0.14 eV, or 13% of r²SCAN+rVV10's value."}, {"quantity": "reaction energy", "definition": "The energy of the products apart less that of the reactants apart. It's negative where the step releases energy. The surface after was relaxed from this path's end, and may not be in its lowest form.", "eV": {"r²SCAN+rVV10": -0.72, "HSE06-D3(BJ)": -0.82, "rev-vdW-DF2": -0.64, "RPBE": -0.24, "ωB97M-V": -0.73}, "agreement": "The slab's 4 methods with dispersion agree on the sign, and span 0.18 eV, or 25% of r²SCAN+rVV10's value. RPBE, without dispersion, has the same sign as r²SCAN+rVV10."}, {"quantity": "reaction energy to the lowest product found", "definition": "The same equation's energy, to the lowest product of a separate search over sites and conformers, which a learned potential proposed and DFT relaxed. No path to that product was calculated. This case's series take this value. Its route or site, before it relaxed: at an OH bonded to one Si, whose proton is passed on by an OH bonded to one Si. In it O98 is bonded to Si74 and Si113; H102 is bonded to O105; O105 is bonded to H102 and Si81; Si113 is bonded to O98, O129, O124 and C114.", "eV": {"r²SCAN+rVV10": -0.82, "HSE06-D3(BJ)": -0.93, "rev-vdW-DF2": -0.76, "RPBE": -0.24, "ωB97M-V": -0.83}, "agreement": "The slab's 4 methods with dispersion agree on the sign, and span 0.17 eV, or 21% of r²SCAN+rVV10's value. RPBE, without dispersion, has the same sign as r²SCAN+rVV10."}, {"quantity": "reaction energy before anything leaves", "definition": "The energy of the path's end less that of the reactants apart.", "eV": {"r²SCAN+rVV10": -1.08, "HSE06-D3(BJ)": -1.16, "rev-vdW-DF2": -0.95, "RPBE": -0.16, "ωB97M-V": -1.08}, "agreement": "The slab's 4 methods with dispersion agree on the sign, and span 0.21 eV, or 19% of r²SCAN+rVV10's value. RPBE, without dispersion, has the same sign as r²SCAN+rVV10."}, {"quantity": "desorption energy of what leaves", "definition": "The energy of the products apart less that of the path's end. It includes the surface's relaxation afterwards, and no barrier to it was searched for.", "eV": {"r²SCAN+rVV10": 0.36, "HSE06-D3(BJ)": 0.34, "rev-vdW-DF2": 0.31, "RPBE": -0.08, "ωB97M-V": 0.35}, "agreement": "The slab's 4 methods with dispersion agree on the sign, and span 0.05 eV, or 14% of r²SCAN+rVV10's value. RPBE, without dispersion, has the opposite sign to r²SCAN+rVV10.", "zero_point_term_to_add_eV": {"r²SCAN+rVV10": -0.05}}], "rate_constants": {"about": "log₁₀ of rates in s⁻¹ over one saddle at one site, by harmonic transition-state theory. Each takes its method's energies, and r²SCAN+rVV10's quantum vibrations of the atoms that the zero-point terms cover, with those under 50 cm⁻¹ raised to that. The spread is that of the methods with dispersion. It isn't the whole error, since tunnelling, other paths, anharmonic motion and the other atoms' entropy are left out. None is given where a barrier is too low for the theory, or from a molecule that the method binds by under 3kT. They haven't been checked against measurements, and aren't rates of growth or etching.", "tables": [{"of": "From the adsorbed complex over the saddle. The molecule can desorb instead, so this doesn't rank gases by how readily they react.", "rates": [{"celsius": 100, "log10_per_second": {"r²SCAN+rVV10": -1.8, "HSE06-D3(BJ)": -3.2, "rev-vdW-DF2": -1.5, "RPBE": null, "ωB97M-V": -4.3}, "spread_in_decades": 2.8}, {"celsius": 200, "log10_per_second": {"r²SCAN+rVV10": 1.0, "HSE06-D3(BJ)": -0.1, "rev-vdW-DF2": 1.2, "RPBE": null, "ωB97M-V": -1.0}, "spread_in_decades": 2.2}, {"celsius": 300, "log10_per_second": {"r²SCAN+rVV10": 2.7, "HSE06-D3(BJ)": 1.8, "rev-vdW-DF2": 3.0, "RPBE": null, "ωB97M-V": 1.1}, "spread_in_decades": 1.9}, {"celsius": 400, "log10_per_second": {"r²SCAN+rVV10": 4.0, "HSE06-D3(BJ)": 3.2, "rev-vdW-DF2": 4.2, "RPBE": null, "ωB97M-V": 2.6}, "spread_in_decades": 1.6}]}, {"of": "Backwards from the path's end over the saddle. The molecule can desorb instead, so this doesn't rank gases by how readily they react.", "rates": [{"celsius": 100, "log10_per_second": {"r²SCAN+rVV10": -2.3, "HSE06-D3(BJ)": -4.5, "rev-vdW-DF2": -1.8, "RPBE": null, "ωB97M-V": -4.8}, "spread_in_decades": 3.0}, {"celsius": 200, "log10_per_second": {"r²SCAN+rVV10": 0.4, "HSE06-D3(BJ)": -1.3, "rev-vdW-DF2": 0.8, "RPBE": null, "ωB97M-V": -1.6}, "spread_in_decades": 2.4}, {"celsius": 300, "log10_per_second": {"r²SCAN+rVV10": 2.1, "HSE06-D3(BJ)": 0.7, "rev-vdW-DF2": 2.5, "RPBE": null, "ωB97M-V": 0.5}, "spread_in_decades": 2.0}, {"celsius": 400, "log10_per_second": {"r²SCAN+rVV10": 3.4, "HSE06-D3(BJ)": 2.2, "rev-vdW-DF2": 3.6, "RPBE": null, "ωB97M-V": 2.0}, "spread_in_decades": 1.6}]}]}, "states": {"about": "All of these are r²SCAN+rVV10's, unless a key names another method. An atom's number is its place in the cell, and a bonded neighbour is any atom within about 1.3 times the sum of the covalent radii, which at a saddle can be a mere contact. Energies count from the surface before the step, with any arriving gas far away. An imaginary wavenumber is from DFT's curvature along a direction that the optimiser's model gave, so its size is a lower limit. Stiff vibrations are the harmonic ones above 1300 cm⁻¹, of the atoms around the reacting bonds alone. A slab's gap and edges are those of the whole thin slab at its k-points, surface states and underside included, so they aren't the material's own. Where a molecule has no bound empty level, its LUMO is a state of its box. The dipole is the whole cell's, and is positive where its positive end is on top.", "in_order": [{"state": "the surface before the step", "is": "a minimum", "lengths_Å": {"H109–O97": 2.55, "O97–H101": 0.97, "O105–H109": 0.96}, "stiff_vibrations_per_cm": [3722, 3802], "bonded_neighbours_Å": {"O97": "H101 0.97, Si73 1.63", "H101": "O97 0.97", "O105": "H109 0.96, Si81 1.63", "H109": "O105 0.96"}, "bader_charges_e": {"O97": -1.46, "H101": 0.62, "O105": -1.45, "H109": 0.62}, "gap_eV": {"r²SCAN+rVV10": 6.72, "HSE06-D3(BJ)": 7.77}, "band_edges_from_the_vacuum_eV": {"r²SCAN+rVV10": {"highest_filled": -8.31, "lowest_empty": -1.59}, "HSE06-D3(BJ)": {"highest_filled": -9.17, "lowest_empty": -1.4}}, "dipole_e_Å": -0.08}, {"state": "the arriving gas", "is": "a molecule of SiC₄H₁₂O₃", "lengths_Å": {"Si113–O124": 1.63}, "bonded_neighbours_Å": {"Si113": "O124 1.63, O119 1.63, O129 1.64, C114 1.85", "O124": "C123 1.42, Si113 1.63"}, "bader_charges_e": {"Si113": 3.23, "O124": -1.41}, "homo_lumo_gap_eV": {"r²SCAN+rVV10": 6.67, "HSE06-D3(BJ)": 7.19}}, {"state": "the adsorbed complex", "is": "a minimum off the path, the lowest that was found with the gas whole, which may lie at another site", "energy_eV": -1.08, "lengths_Å": {"Si113–O124": 1.64, "O119–H102": 1.75, "O124–H104": 1.76}, "bonded_neighbours_Å": {"H102": "O98 0.98", "H104": "O100 0.98", "Si113": "O129 1.63, O119 1.64, O124 1.64, C114 1.85", "O119": "C118 1.43, Si113 1.64", "O124": "C123 1.44, Si113 1.64"}, "bader_charges_e": {"H102": 0.65, "H104": 0.64, "Si113": 3.23, "O119": -1.42, "O124": -1.42, "sum over the atoms from the gas": 0.06}, "gap_eV": {"r²SCAN+rVV10": 6.47, "HSE06-D3(BJ)": 7.39}, "dipole_e_Å": 0.69}, {"state": "the path's start", "is": "a minimum", "energy_eV": -0.14, "lengths_Å": {"H101–O124": 1.96, "Si113–O105": 1.73, "H109–O97": 1.57, "O97–H101": 0.97, "Si113–O124": 1.71, "O105–H109": 1.01}, "other_bonds_since_the_reactants": "Si81–O119 formed"}, {"state": "the saddle", "is": "a saddle", "energy_eV": 0.05, "lengths_Å": {"H101–O124": 1.21, "Si113–O105": 1.7, "H109–O97": 1.29, "O97–H101": 1.19, "Si113–O124": 1.81, "O105–H109": 1.14}, "angles_deg": {"O97–H101–O124": 157, "Si113–O124–H101": 117, "O124–Si113–O105": 85, "H109–O105–Si113": 118, "H101–O97–H109": 80, "O105–H109–O97": 162}, "imaginary_wavenumber_per_cm": 900, "bonded_neighbours_Å": {"O97": "H101 1.19, Si73 1.62", "H101": "O97 1.19, O124 1.21", "O105": "H109 1.14, Si113 1.70, Si81 1.76", "H109": "O105 1.14", "Si113": "O129 1.66, O105 1.70, O124 1.81, O119 1.85, C114 1.85", "O124": "H101 1.21, C123 1.42, Si113 1.81"}, "bader_charges_e": {"O97": -1.51, "H101": 0.66, "O105": -1.57, "H109": 0.65, "Si113": 3.23, "O124": -1.34}, "gap_eV": {"r²SCAN+rVV10": 6.22, "HSE06-D3(BJ)": 7.1}, "dipole_e_Å": 0.82, "other_bonds_since_the_reactants": "Si81–O119 formed"}, {"state": "the path's end", "is": "a minimum", "energy_eV": -1.08, "lengths_Å": {"H101–O124": 0.96, "Si113–O105": 1.63, "H109–O97": 0.96, "O97–H101": 2.19, "Si113–O124": 3.71, "O105–H109": 2.89}, "bonded_neighbours_Å": {"O97": "H109 0.96, Si73 1.63", "H101": "O124 0.96", "O105": "Si81 1.62, Si113 1.63", "H109": "O97 0.96", "Si113": "O105 1.63, O129 1.64, O119 1.65, C114 1.84", "O124": "H101 0.96, C123 1.43"}, "bader_charges_e": {"O97": -1.45, "H101": 0.58, "O105": -1.68, "H109": 0.62, "Si113": 3.23, "O124": -1.14}, "gap_eV": {"r²SCAN+rVV10": 5.5, "HSE06-D3(BJ)": 6.56}, "dipole_e_Å": 0.45}, {"state": "the surface after the step", "is": "a minimum", "lengths_Å": {"Si113–O105": 1.63, "H109–O97": 0.96, "O105–H109": 2.88}, "stiff_vibrations_per_cm": [1449, 1452, 3036, 3113, 3115, 3834], "bonded_neighbours_Å": {"O97": "H109 0.96, Si73 1.63", "O105": "Si81 1.62, Si113 1.63", "H109": "O97 0.96", "Si113": "O105 1.63, O129 1.64, O119 1.64, C114 1.84"}, "bader_charges_e": {"O97": -1.44, "O105": -1.68, "H109": 0.61, "Si113": 3.23}, "gap_eV": {"r²SCAN+rVV10": 6.56, "HSE06-D3(BJ)": 7.49}, "band_edges_from_the_vacuum_eV": {"r²SCAN+rVV10": {"highest_filled": -7.4, "lowest_empty": -0.85}, "HSE06-D3(BJ)": {"highest_filled": -8.24, "lowest_empty": -0.75}}, "dipole_e_Å": 0.6}, {"state": "the leaving gas", "is": "a molecule of CH₄O", "lengths_Å": {"H101–O124": 0.96}, "stiff_vibrations_per_cm": [1376, 1475, 1495, 1508, 2989, 3037, 3113, 3832], "bonded_neighbours_Å": {"H101": "O124 0.96", "O124": "H101 0.96, C123 1.42"}, "bader_charges_e": {"H101": 0.56, "O124": -1.11}, "homo_lumo_gap_eV": {"r²SCAN+rVV10": 6.43, "HSE06-D3(BJ)": 7.07}}]}, "structures": {"about": "Positions in Å of the reacting groups and the atoms that hold them, with the vacuum along +z. The slab is periodic in its plane, so two bonded atoms may be printed a cell apart. The minima and saddles are r²SCAN+rVV10's.", "the path's start": "Si73 4.91 7.45 12.31; Si81 5.07 12.21 12.99; O97 5.11 8.26 13.72; H101 4.67 8.15 14.58; O105 4.90 10.79 14.05; H109 5.00 9.82 13.79; Si113 4.50 11.17 15.69; C114 5.77 11.67 16.95; H115 5.83 10.97 17.78; H116 6.75 11.67 16.45; H117 5.61 12.68 17.34; C118 5.01 14.18 15.05; O119 4.79 12.82 14.68; H120 6.07 14.42 15.00; H121 4.66 14.34 16.07; H122 4.45 14.84 14.38; C123 3.76 9.02 17.16; O124 4.35 9.50 15.97; H125 2.67 9.13 17.13; H126 4.13 9.55 18.04; H127 4.00 7.96 17.28; C128 2.39 12.75 16.48; O129 2.90 11.52 15.97; H130 2.86 13.00 17.43; H131 1.32 12.62 16.64; H132 2.55 13.57 15.77", "the saddle": "Si73 4.89 7.51 12.35; Si81 5.06 12.16 12.94; O97 5.01 8.34 13.73; H101 4.64 8.61 14.83; O105 4.91 10.72 13.93; H109 5.00 9.62 13.65; Si113 4.55 11.10 15.55; C114 5.83 11.39 16.86; H115 5.73 10.71 17.70; H116 6.81 11.20 16.41; H117 5.85 12.41 17.23; C118 4.96 14.07 15.14; O119 4.77 12.73 14.70; H120 6.01 14.35 15.04; H121 4.66 14.16 16.19; H122 4.35 14.74 14.53; C123 3.69 8.71 16.86; O124 4.40 9.31 15.79; H125 2.62 8.70 16.66; H126 3.87 9.26 17.78; H127 4.06 7.69 16.99; C128 2.40 12.50 16.51; O129 2.95 11.31 15.95; H130 2.90 12.76 17.45; H131 1.35 12.32 16.71; H132 2.49 13.34 15.82", "the path's end": "Si73 4.99 7.40 12.35; Si81 5.13 12.30 12.79; O97 5.20 7.97 13.87; H101 4.59 8.06 15.97; O105 4.85 11.74 14.29; H109 4.87 8.86 14.08; Si113 4.17 12.36 15.64; C114 5.29 12.16 17.07; H115 5.46 11.09 17.25; H116 6.26 12.62 16.89; H117 4.87 12.60 17.98; C118 4.60 15.03 15.35; O119 3.69 13.92 15.41; H120 5.32 14.90 14.54; H121 5.14 15.13 16.30; H122 4.02 15.93 15.17; C123 2.67 8.32 16.00; O124 4.00 8.72 16.35; H125 2.49 8.41 14.92; H126 1.98 8.98 16.52; H127 2.47 7.29 16.30; C128 1.91 11.76 16.96; O129 2.74 11.56 15.82; H130 2.31 11.22 17.82; H131 0.92 11.36 16.72; H132 1.81 12.82 17.20"}, "notes_on_the_results": {"doubts": ["The path's start lies 0.94 eV above the adsorbed complex. No path up to it was converged, so a higher saddle may lie there. Or a much easier way may start from that complex."]}, "run_times": ["search for the step's paths with the learned potential PET-MAD and D3(BJ) (132 atoms): 8,198 s on 16 vCPUs (AMD EPYC).", "first guesses at the step's saddles with the learned potential PET-MAD and D3(BJ) (132 atoms): 625 s on 16 vCPUs (AMD EPYC).", "searches for saddles and their ends with a learned potential, and not DFT, 3 runs (132 atoms): 44 to 351 s each on one shared H100.", "turning groups about their bonds, with no energies: 3 s on 4 vCPUs (Intel Xeon).", "relaxations with a learned potential, and not DFT, 2 runs (126 to 132 atoms): 31 to 54 s each on one shared H100.", "checks of the proposed structures with the learned potential PET-MAD and D3(BJ), 2 runs (132 atoms): 54 to 2,478 s each on 8 vCPUs (AMD EPYC, Intel Xeon).", "r²SCAN+rVV10 relaxation in our DFT code, with the learned potential PET-MAD choosing the steps, 12 runs (112 to 132 atoms): 40 to 328 s each on 16 vCPUs (AMD EPYC, Intel Xeon).", "r²SCAN+rVV10 single point in our DFT code, with a search for lower electronic states, 15 runs (112 to 132 atoms): 43 to 139 s each on 16 vCPUs (AMD EPYC, Intel Xeon, Intel Xeon 6975P-C).", "r²SCAN+rVV10 relaxation of a molecule in our DFT code, with the learned potential PET-MAD choosing the steps, 3 runs (6 to 20 atoms): 15 to 53 s each on 8 vCPUs (AMD EPYC, Intel Xeon).", "r²SCAN+rVV10 single point of a molecule in our DFT code, with a search for lower electronic states, 3 runs (6 to 20 atoms): 20 to 52 s each on 8 vCPUs (AMD EPYC).", "r²SCAN+rVV10 search for saddles and their ends in our DFT code, with the learned potential PET-MAD choosing the steps, 2 runs (132 atoms): 2,119 to 2,378 s each on 16 vCPUs (AMD EPYC, Intel Xeon).", "search for the lowest product with the learned potential PET-MAD and D3(BJ) (132 atoms): 757 s on 16 vCPUs (AMD EPYC).", "rev-vdW-DF2 single point in our DFT code, with a search for lower electronic states, 2 runs (112 to 126 atoms): 34 to 100 s each on 16 vCPUs (AMD EPYC, Intel Xeon).", "RPBE single point in our DFT code, with a search for lower electronic states, 2 runs (112 to 126 atoms): 25 to 29 s each on 16 vCPUs (AMD EPYC).", "HSE06-D3(BJ) single point in our DFT code, with a search for lower electronic states (126 atoms): 227 s on 16 vCPUs (AMD EPYC).", "ωB97M-V single point in our DFT code, with a search for lower electronic states (126 atoms): 2,176 s on 16 vCPUs (Intel Xeon).", "rev-vdW-DF2 single point of a molecule in our DFT code, with a search for lower electronic states, 2 runs (6 to 20 atoms): 23 to 55 s each on 8 vCPUs (Intel Xeon).", "RPBE single point of a molecule in our DFT code, with a search for lower electronic states, 2 runs (6 to 20 atoms): 14 to 36 s each on 8 vCPUs (Intel Xeon).", "HSE06-D3(BJ) single point of a molecule in our DFT code, with a search for lower electronic states (20 atoms): 21 s on one H100.", "ωB97M-V single point of a molecule in our DFT code, with a search for lower electronic states (20 atoms): 313 s on 16 vCPUs (Intel Xeon).", "HSE06-D3(BJ) single point of a molecule in our DFT code, with a search for lower electronic states (6 atoms): 24 s on 8 vCPUs (Intel Xeon).", "ωB97M-V single point of a molecule in our DFT code, with a search for lower electronic states (6 atoms): 50 s on 8 vCPUs (AMD EPYC).", "HSE06-D3(BJ) single point in our DFT code, with a search for lower electronic states (112 atoms): 18 s on one H200.", "ωB97M-V single point in our DFT code, with a search for lower electronic states (112 atoms): 29 s on one H200.", "rev-vdW-DF2 single points on 4 structures in our DFT code, with a search for lower electronic states (132 atoms): 669 s on 16 vCPUs (Intel Xeon).", "RPBE single points on 4 structures in our DFT code, with a search for lower electronic states (132 atoms): 113 s on 16 vCPUs (AMD EPYC).", "HSE06-D3(BJ) single points on 4 structures in our DFT code, with a search for lower electronic states (132 atoms): 850 s on 16 vCPUs (AMD EPYC).", "ωB97M-V single points on 4 structures in our DFT code, with a search for lower electronic states (132 atoms): 162 s on one H100.", "r²SCAN+rVV10 force constants by finite differences in our DFT code, 5 runs (112 to 132 atoms): 359 to 1,527 s each on 16 vCPUs (AMD EPYC, Intel Xeon, Intel Xeon 6975P-C).", "r²SCAN+rVV10 force constants by finite differences in our DFT code, 2 runs (6 to 20 atoms): 142 to 1,319 s each on 8 vCPUs (Intel Xeon)."]}